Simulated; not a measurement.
{"formula": "PtSeBr2", "space_group": "P-1", "property": "refractive index and optical absorption", "method": {"name": "r²SCAN+rVV10 by independent particles, moved to HSE06's gap, without excitons, local fields, phonons or spin–orbit coupling", "program": "dft", "known_error": "In our tests on 54 crystals with direct gaps over 1.2 eV, it missed the refractive index measured below the gap by 3% on average, while Abbe numbers were about a quarter too high, and absorption near the edge was often only half the measured."}, "notes": ["Local fields would lower the index and the absorption most for light polarised perpendicular to its layers. In our tests on four layered semiconductors, that index less the one within the layers was 0.2 to 0.6 too high, so a large birefringence may be half the real one, and a small one many times too small or of the wrong sign. If p, d or f levels of Pt form a band edge, spin–orbit coupling mixes them, which can brighten a weak or forbidden transition, though not one that parity forbids, and can shrink the spread between polarisations.", "The onsets share the error of HSE06's gap. In our tests on nine compounds of Pd, Pt or Ir without moments, none an oxide, fluoride or chloride, HSE06 missed the measured gap by 0.3 eV on average, either way.", "Coordinates of k are in the reciprocal axes of the conventional cell.", "The remaining notes are on the crystal's structure and ground state.", "In our tests on compounds of Rh, Ir, Pd, Pt or Au with oxygen or a halogen, the gap in r²SCAN+rVV10 was typically 30 to 50% narrower than HSE06's, which may itself be too wide."], "caution": "Some of these results are doubtful; see the notes after them.", "structure": {"cell": {"a": 3.991, "b": 6.792, "c": 8.085, "alpha": 72.08, "beta": 82.12, "gamma": 79.98}, "sites": [["Pt", "2i", 0.2327, 0.2373, 0.0017], ["Se", "2i", 0.3459, 0.0037, 0.8251], ["Br", "2i", 0.1307, 0.4684, 0.1992], ["Br", "2i", 0.3308, 0.7937, 0.4283]], "relaxed_in": "r²SCAN+rVV10", "starting_structure": "a calculated one from the Alexandria database"}, "values": {"refractive_index_at_long_wavelengths": 2.94, "electronic_permittivity": 8.69, "refractive_index_at_589_nm": 3.65, "refractive_index_at_589_nm_by_polarisation": {"at 32° from c": 3.13, "at 50° from a": 3.38, "at 58° from a": 4.44}, "birefringence_at_long_wavelengths": 0.622, "birefringence_at_589_nm": 1.31, "abbe_number": null, "onset_of_direct_absorption_at_1_per_μm_eV": 1.89, "onset_above_band_gap_eV": 0.07, "onset_of_direct_absorption_at_10_per_μm_eV": 2.3, "direct_absorption_at_589_nm_per_μm": 8.5, "efficiency_of_an_ideal_solar_cell_0.5_μm_thick_by_direct_absorption_percent": 23.8}, "ground_state": {"method": "r²SCAN+rVV10", "program": "dft", "energy_above_hull_meV_per_atom": 59, "magnetic_order": "none"}, "notes_on_the_results": {"notes": ["Every transition is moved up by 0.56 eV, which makes the least direct gap 1.89 eV, as in HSE06. The band gap in HSE06 is 1.81 eV, and without phonons nothing is absorbed between the two.", "The transition across r²SCAN+rVV10's least direct gap, at a point near k = (0.51, 0.25, 0.32), is weak: its Kane energy 2|p|²/m is 0.63 eV, as a mean over polarisations. The first transition at that point whose mean Kane energy is 1 eV or more lies 0.18 eV higher.", "Some polarisation reaches 1 per μm at 1.89 eV, and at 2.24 eV all of them do, a spread of 0.35 eV. The first polarisation lies at 51° from c and the last at 33° from a, 90° apart.", "Up to 9 eV, the mean ε₂, smoothed by 0.1 eV, has peaks of 14 at 3.4 eV and 7.0 at 7.0 eV.", "Light of 589 nm lies above the direct gap, so the index there is the real part of a complex one, which we haven't tested and which can change fast with the wavelength. The mean index rises by 0.2848 from 656 to 486 nm, for an Abbe number of 9.3, which doesn't count, since the crystal absorbs at or near those wavelengths.", "The mean indices, the absorption, its onsets and the efficiency are from n and k averaged over the three principal polarisations, whose permittivities are the eigenvalues of the complex tensor. The electronic permittivity is the mean of those eigenvalues in the static limit, and so needn't be the mean index squared. At 589 nm the three polarisations have indices of 3.15, 3.37 and 4.43, and coefficients 4πk/λ of 2.8, 0.96 and 22 per μm. The principal polarisations aren't all linear here, so their indices differ from those of linear ones, which give the birefringence. The onsets that are given for single polarisations are for linear ones, which needn't be these. Where the polarisations differ much, a real film or powder can be far from their mean, depending on its grains' size and orientation.", "Sunlight (AM1.5G) offers 19.3 mA/cm² above the band gap of 1.81 eV, of which a film 500 nm thick on a mirror, with no reflection at its front, absorbs 17.1 by direct transitions. With only the radiative loss of a perfect absorber with that gap, a film's efficiency would be 23.8%.", "Spin–orbit coupling, which is left out, narrows the least direct gap by 0.08 eV, and may move the onsets by as much."]}, "run_times": {"this_property": ["HSE06 single point with band energies (8 atoms, 84 k-points, bands at 10 k-points): 13 s on 16 vCPUs (AMD EPYC).", "r²SCAN+rVV10 single point with independent-particle optics (8 atoms, 84 k-points, 96 bands, k·p interpolation between the k-points): 55 s on 4 vCPUs (Intel Xeon).", "r²SCAN+rVV10 single point with independent-particle optics (8 atoms, 84 k-points, 1 k-point for the optics, 23 empty bands): 32 s on 4 vCPUs (Intel Xeon).", "Together these used 9.3 vCPU-minutes."]}}